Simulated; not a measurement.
{"film": "amorphous InGaZnO₄ of low density (4.75 g/cm³)", "defect": "none", "method": "Plane-wave PAW DFT in VASP 6.6.1, with the potentials In_d, Ga_d_GW, Zn, O and H, at 450 eV, in a periodic amorphous cell of about 72 metal atoms, made self-consistent at the one k-point (¼, ¼, ¼). Each run begins with a rough one in PBEsol, which in a charged cell gives a BRMIX warning, as it starts from neutral atoms. Every run is a single point at a structure that r²SCAN relaxed in our DFT code, in a cell that a learned potential had quenched. r²SCAN and LAK are meta-GGAs, and HSE06 is a screened hybrid. A shift is a core electron's binding energy, as XPS sees it, less its element's mean in the perfect cell. An initial-state shift has no hole, and is that of the depth of r²SCAN's 1s level, for the metals too. A shift with the hole comes from the cost in total energy of taking an electron from one atom's O 1s, In 3d, Ga 2p or Zn 2p shell and out of the cell, while the valence electrons relax, without spin, and the atoms and the other core electrons are held. That cost less the 1s level's depth is set against its mean over eight O, or two atoms of that metal, drawn at random from the perfect cell, and the difference is added to the initial-state shift. So a cell's drawn atoms of one element have the same mean shift in every method, and the methods' agreement on the metals is partly by construction. The crystals were relaxed in r²SCAN in VASP, and then run likewise. In, Ga and Zn count as bonded to O within 2.65, 2.35 and 2.5 Å, and to H within 2.45, 2.2 and 2.25, and H to O within 1.3.", "film's_making": "The film is modelled by 8 cubic, periodic and stoichiometric cells of 168 atoms, with no surface and no hydrogen of their own. A learned potential cooled each from a melt, at 10 K/ps from 1,900 to 700 K, in a swollen box that it then released, which left it less dense, with wider voids. r²SCAN relaxed the cells to zero pressure, though a cube keeps a shear stress of about 1 GPa, and aged them: it put a vacancy (neutral, and +2) or a proton at each O, or a hydride beside each metal atom, relaxed, undid that and relaxed again, and kept any form that was over 0.04 eV lower with no O–O or metal–metal bond. A wider search can still find lower ones. A sputtered or ALD film isn't made so, and its structure may differ.", "known_errors": "An initial-state shift can have the wrong sign beside a defect: in our first 450 or so defects, r²SCAN's hole added 0.4 to 1.0 eV at a hydroxyl, and took 0.3 to 1.0 eV from a metal with trapped electrons, 0.2 ± 0.1 from a hydride's metal and 0.1 ± 0.2 from an O beside a vacancy. Beside a charged defect that was alone, with no free carriers, the shifts would be roughly 0.2 eV higher for each positive charge and lower for each negative one, which can be 100% of them, and that isn't added. The few drawn atoms leave the zero of the shifts with a hole unsure by about 0.04 eV, or 8% of a shift of 0.5 eV. In five defects' cells, a cutoff of 600 eV or four k-points moved r²SCAN's shifts by at most 0.01 eV, or 2% of their mean size. Between gases, such shifts were within about 5% of those of PySCF with all electrons, though each metal had only two or three gases. No larger cell was tried, and no second code has repeated a film.", "lab_check": "Against hydroxyls' measured O 1s shifts in eight crystalline hydroxides and oxyhydroxides, r²SCAN's were 14% (0.16 eV) off on average, mostly too small, which passes our bar of 25%. LAK's and HSE06's were 12% off. In amorphous InGaZnO₄, ZnGa₂O₄ and ZnAl₂O₄, seven separations of O 1s from a metal's line, less the same in that metal's own oxide, were 92% (0.23 eV) off in r²SCAN, which misses that bar, though the sources themselves scatter by 0.1 to 0.3 eV. The shifts of metal–metal bonds in GaSe and InSe had the right sign and were 33% too small, but are too few for a test. No shift at a vacancy or a hydride was checked.", "series": "XPS shifts: perfect cells of amorphous InGaZnO₄ of low density (4.75 g/cm³)", "cell": {"name": "cell 5", "atoms": "In24 Ga24 Zn24 O96", "side_Å": 13.77, "film's_density_g/cm³": 4.75}, "atoms": [{"line": "In 3d of atom 15", "neighbours": "O at 2.07, 2.16, 2.20, 2.27, 2.27 and 2.31 Å; nearest metal Ga at 2.99 Å", "initial-state_shift_in_r²SCAN_eV": -0.11, "shift_with_the_hole_eV": {"r²SCAN": -0.14, "LAK": -0.13, "HSE06": -0.17}}, {"line": "In 3d of atom 20", "neighbours": "O at 2.05, 2.06, 2.08, 2.15 and 2.24 Å; nearest metal Ga at 2.78 Å", "initial-state_shift_in_r²SCAN_eV": 0.12, "shift_with_the_hole_eV": {"r²SCAN": 0.15, "LAK": 0.14, "HSE06": 0.18}}, {"line": "Ga 2p of atom 24", "neighbours": "O at 1.83, 1.84, 1.85 and 1.87 Å; nearest metal Ga at 3.18 Å", "initial-state_shift_in_r²SCAN_eV": -0.06, "shift_with_the_hole_eV": {"r²SCAN": -0.05, "LAK": -0.04, "HSE06": -0.04}}, {"line": "Ga 2p of atom 40", "neighbours": "O at 1.76, 1.84, 1.86 and 1.89 Å; nearest metal Ga at 2.81 Å", "initial-state_shift_in_r²SCAN_eV": -0.24, "shift_with_the_hole_eV": {"r²SCAN": -0.25, "LAK": -0.27, "HSE06": -0.26}}, {"line": "Zn 2p of atom 63", "neighbours": "O at 1.89, 1.92, 2.00 and 2.05 Å; nearest metal Ga at 2.99 Å", "initial-state_shift_in_r²SCAN_eV": -0.28, "shift_with_the_hole_eV": {"r²SCAN": -0.2, "LAK": -0.2, "HSE06": -0.2}}, {"line": "Zn 2p of atom 69", "neighbours": "O at 1.82, 2.00, 2.02 and 2.04 Å; nearest metal In at 2.77 Å", "initial-state_shift_in_r²SCAN_eV": 0.16, "shift_with_the_hole_eV": {"r²SCAN": 0.07, "LAK": 0.07, "HSE06": 0.07}}, {"line": "O 1s of atom 76", "neighbours_(and_how_many_O_each_metal_has)": "Ga at 1.81 Å (4 O), Zn at 1.90 Å (4 O), Zn at 1.92 Å (4 O)", "initial-state_shift_in_r²SCAN_eV": 0.1, "shift_with_the_hole_eV": {"r²SCAN": 0.25, "LAK": 0.25, "HSE06": 0.22}}, {"line": "O 1s of atom 80", "neighbours_(and_how_many_O_each_metal_has)": "Zn at 2.04 Å (4 O), In at 2.11 Å (5 O), In at 2.15 Å (6 O), In at 2.20 Å (5 O)", "initial-state_shift_in_r²SCAN_eV": 0.0, "shift_with_the_hole_eV": {"r²SCAN": -0.28, "LAK": -0.3, "HSE06": -0.27}}, {"line": "O 1s of atom 90", "neighbours_(and_how_many_O_each_metal_has)": "Ga at 1.87 Å (4 O), In at 2.09 Å (6 O), In at 2.12 Å (5 O)", "initial-state_shift_in_r²SCAN_eV": -0.36, "shift_with_the_hole_eV": {"r²SCAN": -0.44, "LAK": -0.43, "HSE06": -0.43}}, {"line": "O 1s of atom 96", "neighbours_(and_how_many_O_each_metal_has)": "Ga at 1.81 Å (4 O), Ga at 1.85 Å (4 O), Zn at 1.96 Å (4 O)", "initial-state_shift_in_r²SCAN_eV": 0.15, "shift_with_the_hole_eV": {"r²SCAN": 0.36, "LAK": 0.35, "HSE06": 0.36}}, {"line": "O 1s of atom 109", "neighbours_(and_how_many_O_each_metal_has)": "Ga at 1.84 Å (4 O), In at 2.12 Å (5 O), In at 2.12 Å (5 O)", "initial-state_shift_in_r²SCAN_eV": -0.02, "shift_with_the_hole_eV": {"r²SCAN": -0.05, "LAK": -0.01, "HSE06": -0.03}}, {"line": "O 1s of atom 115", "neighbours_(and_how_many_O_each_metal_has)": "Zn at 1.98 Å (4 O), Zn at 1.99 Å (4 O), Zn at 2.02 Å (4 O), In at 2.07 Å (5 O)", "initial-state_shift_in_r²SCAN_eV": 0.4, "shift_with_the_hole_eV": {"r²SCAN": 0.21, "LAK": 0.17, "HSE06": 0.2}}, {"line": "O 1s of atom 117", "neighbours_(and_how_many_O_each_metal_has)": "Ga at 1.87 Å (4 O), Ga at 1.88 Å (4 O), Zn at 1.91 Å (4 O)", "initial-state_shift_in_r²SCAN_eV": 0.73, "shift_with_the_hole_eV": {"r²SCAN": 0.83, "LAK": 0.84, "HSE06": 0.85}}, {"line": "O 1s of atom 157", "neighbours_(and_how_many_O_each_metal_has)": "Ga at 1.85 Å (5 O), Ga at 1.90 Å (5 O), Ga at 1.91 Å (5 O)", "initial-state_shift_in_r²SCAN_eV": -0.3, "shift_with_the_hole_eV": {"r²SCAN": -0.19, "LAK": -0.16, "HSE06": -0.19}}], "initial-state_shifts_of_all_its_atoms_in_r²SCAN_eV": {"In": {"atoms": 24, "standard_deviation": 0.29, "least": -0.56, "most": 0.57, "mean_by_neighbours,_where_three_or_more_have_them": {"the 21 with 5 O": 0.02, "the 3 with 6 O": -0.14}}, "Ga": {"atoms": 24, "standard_deviation": 0.23, "least": -0.3, "most": 0.45, "mean_by_neighbours,_where_three_or_more_have_them": {"the 20 with 4 O": 0.01, "the 4 with 5 O": -0.04}}, "Zn": {"atoms": 24, "standard_deviation": 0.29, "least": -0.83, "most": 0.53, "mean_by_neighbours,_where_three_or_more_have_them": {"the 23 with 4 O": -0.02}}, "O": {"atoms": 96, "standard_deviation": 0.35, "least": -0.75, "most": 0.91, "mean_by_neighbours,_where_three_or_more_have_them": {"the 13 with Ga2Zn": 0.0, "the 6 with GaZn2": -0.16, "the 11 with In2Ga": -0.2, "the 8 with In2GaZn": 0.26, "the 6 with In2Zn": -0.13, "the 4 with In2Zn2": -0.18, "the 3 with In3": -0.43, "the 3 with In3Ga": 0.55, "the 3 with In3Zn": 0.47, "the 7 with InGa2": 0.02, "the 16 with InGaZn": -0.01, "the 4 with InGaZn2": 0.22, "the 3 with InZn2": -0.5, "the 3 with InZn3": 0.25}}}, "mean_binding_energy_of_O_1s_less_a_metal_line's,_less_the_same_in_its_crystalline_oxide_eV": {"In 3d, against In₂O₃": {"r²SCAN": 0.17, "LAK": 0.19, "HSE06": 0.13}, "Ga 2p, against β-Ga₂O₃": {"r²SCAN": -0.15, "LAK": -0.1, "HSE06": -0.15}, "Zn 2p, against ZnO": {"r²SCAN": -0.22, "LAK": -0.17, "HSE06": -0.19}}, "mean_seconds_for_one_hole_on_16_vCPUs,_with_the_last_two_starting_from_r²SCAN's_orbitals": {"the start in PBEsol": 310, "r²SCAN": 533, "LAK": 634, "HSE06": 3058}, "run_times": ["r²SCAN ground state, with core levels and field gradients, in VASP (168 atoms): 758 s on 16 vCPUs (Intel Xeon).", "single points with a core hole in r²SCAN, then LAK, then HSE06, in VASP, 14 runs (168 atoms): 3,092 to 5,435 s each on 16 vCPUs (AMD EPYC, Intel Xeon).", "LAK ground state, with core levels and field gradients, in VASP (168 atoms): 1,189 s on 16 vCPUs (Intel Xeon).", "HSE06 ground state, with core levels and field gradients, in VASP (168 atoms): 2,325 s on 16 vCPUs (Intel Xeon)."]}